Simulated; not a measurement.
{"formula": "Fe2Ir4GaAl", "space_group": "P4/mmm", "property": "magnetic ground state among collinear orders", "method": {"name": "r²SCAN", "program": "dft", "known_error": "On metals of V to Ni other than oxides and halides in our tests, it told rightly whether a magnet has a net moment or is an antiferromagnet in 82 of 96, made strong magnets' net moments 14% too large on average, and gave moments to 13 of 22 that have no magnetic order. Its competing phases and elements may have used any of our builds. Put on one zero, their energies agreed within 0.13 meV per atom in nine of ten, but about one magnetic run in fifty ended in another state."}, "notes": ["The moments are spins alone, and a site's is that within a sphere whose radius is about 0.4 of its atom's shortest bond.", "A label such as Fe1 counts that element's sites, in the structure's order.", "The values with spin–orbit coupling rest on a further run, with no atom moved and the spins started along c. All the others leave it out.", "Moments that are too large can reverse the polarisation's sign, as they do in iron.", "r²SCAN puts the magnetic metals Cr, Fe and Co too low in energy beside many of their compounds, so one that has been made can seem unstable, most of all where that element is among its competing phases.", "In our tests r²SCAN made most magnetic metals' net moments too large, a few by over half. A weak moment can be several times too large, and even a large one may not be real."], "caution": "Some of these results are doubtful; see the notes after them.", "values": {"magnetic_order": "ferromagnetic", "kind_of_order_is_decided_in_this_method": true, "net_moment_μB_per_formula_unit": 9.14, "magnetisation_T": 0.98, "site_moments_μB": {"Fe1": 3.41, "Fe2": 3.43, "Ir": 0.57}, "spin_polarisation_at_fermi_level_percent": -72, "with_spin_orbit": {"sizes_of_spin_moments_μB": {"Fe": 3.39, "Ir": 0.56}, "net_spin_moment_μB_per_formula_unit": 9.0}, "without_it_on_the_same_k_points": {"sizes_of_spin_moments_μB": {"Fe": 3.4, "Ir": 0.56}, "net_spin_moment_μB_per_formula_unit": 9.03}, "list_of_orders": [{"order": "parallel spins", "energy_meV_per_magnetic_atom": 0}, {"order": "spins opposed in none of the Fe1–Fe1 pairs at 4.25 Å, none of the Fe2–Fe2 pairs at 4.25 Å, half of the Fe1–Fe2 pairs at 4.25 Å and 1/3 of the Fe1–Fe1 pairs at 6.02 Å", "energy_meV_per_magnetic_atom": 51}, {"order": "spins opposed in all of the Fe1–Fe1 pairs at 4.25 Å, none of the Fe2–Fe2 pairs at 4.25 Å, half of the Fe1–Fe2 pairs at 4.25 Å and 1/3 of the Fe1–Fe1 pairs at 6.02 Å", "energy_meV_per_magnetic_atom": 70}]}, "structure": {"cell": {"a": 4.252, "c": 6.02}, "sites": [["Fe", "1a", 0, 0, 0], ["Fe", "1d", 0.5, 0.5, 0.5], ["Ir", "4i", 0, 0.5, 0.2484], ["Ga", "1b", 0, 0, 0.5], ["Al", "1c", 0.5, 0.5, 0]], "relaxed_in": "r²SCAN", "starting_structure": "a calculated one from the Open Quantum Materials Database"}, "ground_state": {"method": "r²SCAN", "program": "dft", "energy_above_hull_meV_per_atom": 10}, "notes_on_the_results": {"notes": ["By their coarse meshes of k-points, the list's energies can be several meV off.", "The polarisation is averaged over about 0.1 eV, and is negative since it favours the minority spin.", "This is the lowest state found from 11 collinear starts. The list's distances and energies, per Fe, are from rougher runs with fewer k-points, on the structure relaxed from parallel spins. With the two compared states relaxed and with the full k-points, the best other state of short period (spins opposed in all of the Fe1–Fe1 pairs at 4.25 Å, all of Fe2–Fe2 at 4.25 Å, half of Fe1–Fe2 at 4.25 Å and none of Fe1–Fe1 at 6.02 Å) lies 92 meV per Fe higher. An order that turns over less often, as with two layers up and two down, or unevenly, as with one spin in four, lies closer to parallel spins, at +51 meV per Fe in the rougher runs, but isn't counted as the best other state. At least one more order whose period is longer than the shortest in its direction lies closer too, and isn't counted either. The list leaves out further states, from +72 up.", "It isn't a half-metal: the minority spin has a gap of 0.31 eV, but the Fermi level lies 0.16 eV above it."]}}